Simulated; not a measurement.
{"material": "amorphous AlNdO₃ on 4H-SiC", "family": "amorphous insulators on GaN and silicon carbide", "design": {"channel": "4H-SiC", "host": "Al", "guest": "Nd", "share": 0.5, "nitrogen": 0}, "what": "one cell of amorphous AlNdO₃", "formula": "Al21Nd21O63", "method": "Quenched from the melt with the learned potential PET-MAD, which also gave the vibrations, and relaxed with its cell in r²SCAN (our DFT code). The gap with vibrations is from one snapshot, so its difference from the gap at rest is noisy. A gap is at Γ. It passes over one filled level for every 20 anions, and up to as many empty ones that are spread over fewer than ten atoms. The optical permittivity is from r²SCAN in VASP.", "check_against_measurements": {"summary": "Barriers for holes were compared with 18 photoemission values from three groups, mostly of simple oxides on GaN. A change of insulator within one group's values was 0.63 eV off, against 1.03 eV for predicting no change, but among the metal oxides alone it was hardly better than predicting no change. Barriers for electrons failed the same check (1.6 eV off, no better than no change), and oxynitrides, the interface's own dipole and the other properties are unchecked.", "properties": {"barrier for holes": {"bar": "missed, with an error in a change of 0.63 eV, where 0.5 was allowed and predicting no change gives 1.03", "least_change_taken_as_resolved": "0.65 eV"}}, "failed": {"barrier for electrons": "an error in a change of 1.63 eV, against a bar of 0.50 and 1.60 for predicting no change"}}, "known_limit": "Against 12 measured cases on GaN and SiC, ten of this method's conduction edges were within about 0.8 eV, as often high as low. MgO's was about 3 eV too low, and that of an oxide of Al and Ti 1.5 eV too high. So a change in the barrier for electrons between insulators was no better than predicting none. Where our DFT code holds a lanthanide's 4f shell in the core, it uses pslibrary's PAW files with an added f projector. That projector was set by agreement with VASP, so a repeat in VASP isn't wholly independent.", "caveats": ["The learned potential treated Nd as La. DFT has Nd with its 4f shell in the core, so the edges leave out any 4f levels.", "By our own rule, a cell is partly crystallised if its cations' strongest Bragg peak is over half a perfect crystal's. Glassy ones have 0.15 to 0.4 of it, and some lie between.", "The hybrid's gaps of these glasses can miss those of real films by about 2 eV either way. Silica's is 9.9 eV against a measured 8.9 (Afanas'ev and Stesmans, 2000), and MgO's barriers on GaN are 2.3 eV for holes and 0.1 for electrons, against a measured 1.2 and 2.8 (Supardan and colleagues, 2019)."], "quench_ps": 13.8, "partly_crystallised": false, "density_g_cm3": 5.176, "optical_permittivity_zz": 3.41, "gap_ev": {"r2scan": 4.044, "hse06": 5.056, "dielectric_dependent_pbe0": 6.19, "dielectric_dependent_pbe0_with_vibrations": 5.663}, "cations": {"Al": {"anions_around": 4.095, "median_bond_angstrom": 1.772}, "Nd": {"anions_around": 7.048, "median_bond_angstrom": 2.455}}, "largest_force_left_ev_angstrom": 0.022, "structure_from_learned_potential": {"lattice_angstrom": [[11.56, 0.0, 0.0], [0.0, 11.56, 0.0], [0.0, 0.0, 11.56]], "sites_fractional": [["O", 0.629, 0.8193, 0.3529], ["Al", 0.4518, 0.8934, 0.7181], ["Al", 0.5082, 0.9635, 0.0041], ["Nd", 0.2124, 0.9598, 0.0957], ["Al", 0.065, 0.0194, 0.8005], ["O", 0.7626, 0.293, 0.39], ["O", 0.5202, 0.6511, 0.9838], ["Al", 0.4342, 0.4158, 0.5493], ["O", 0.5136, 0.8456, 0.0993], ["O", 0.0838, 0.4178, 0.4471], ["Al", 0.0216, 0.5547, 0.4202], ["O", 0.2653, 0.3188, 0.8686], ["O", 0.652, 0.0194, 0.9868], ["Al", 0.7005, 0.9428, 0.3016], ["O", 0.4008, 0.7492, 0.7388], ["O", 0.4223, 0.5996, 0.1948], ["O", 0.4729, 0.9371, 0.8609], ["O", 0.4537, 0.7443, 0.4733], ["O", 0.8953, 0.5861, 0.4989], ["Al", 0.419, 0.7262, 0.0841], ["O", 0.1567, 0.7141, 0.7777], ["O", 0.1279, 0.6686, 0.4305], ["Al", 0.9022, 0.1697, 0.693], ["O", 0.5927, 0.0299, 0.2221], ["O", 0.8816, 0.8133, 0.6462], ["O", 0.4918, 0.4233, 0.855], ["O", 0.0884, 0.4685, 0.6984], ["Nd", 0.1346, 0.3052, 0.5981], ["O", 0.3298, 0.361, 0.6474], ["O", 0.8709, 0.354, 0.9823], ["O", 0.1596, 0.4666, 0.0809], ["Nd", 0.8997, 0.4241, 0.7833], ["Nd", 0.4351, 0.2035, 0.2088], ["Nd", 0.6003, 0.6071, 0.7699], ["O", 0.6837, 0.6752, 0.5778], ["O", 0.3755, 0.4939, 0.427], ["O", 0.7294, 0.5363, 0.1007], ["O", 0.1877, 0.1058, 0.5141], ["Nd", 0.1339, 0.3468, 0.259], ["O", 0.2874, 0.5503, 0.8241], ["Al", 0.4821, 0.5148, 0.3178], ["Nd", 0.9577, 0.1661, 0.0349], ["O", 0.8024, 0.1394, 0.1686], ["O", 0.8086, 0.8833, 0.2121], ["O", 0.7949, 0.1692, 0.7981], ["O", 0.9949, 0.9096, 0.4427], ["Nd", 0.513, 0.4659, 0.0562], ["Al", 0.1047, 0.8191, 0.3961], ["O", 0.0783, 0.809, 0.2439], ["Nd", 0.3099, 0.6577, 0.5599], ["Nd", 0.579, 0.1164, 0.5484], ["Al", 0.1344, 0.5635, 0.8022], ["O", 0.6071, 0.57, 0.3845], ["O", 0.0404, 0.1664, 0.7607], ["Nd", 0.9451, 0.7585, 0.8524], ["Nd", 0.7178, 0.4327, 0.5196], ["O", 0.7021, 0.4241, 0.7306], ["Al", 0.951, 0.8562, 0.1639], ["O", 0.9097, 0.2956, 0.609], ["O", 0.0194, 0.5623, 0.9003], ["Nd", 0.6379, 0.2728, 0.8563], ["Nd", 0.9416, 0.5206, 0.0779], ["O", 0.5374, 0.3899, 0.2489], ["O", 0.2344, 0.8662, 0.4699], ["O", 0.8756, 0.0546, 0.6006], ["Nd", 0.1966, 0.6402, 0.1984], ["Al", 0.2144, 0.9707, 0.5808], ["O", 0.729, 0.0406, 0.4123], ["O", 0.2871, 0.259, 0.3513], ["Al", 0.2846, 0.1176, 0.3989], ["O", 0.6114, 0.2415, 0.0769], ["O", 0.3345, 0.9801, 0.6718], ["Al", 0.9554, 0.9275, 0.5849], ["Al", 0.3547, 0.4167, 0.7896], ["Nd", 0.8867, 0.1448, 0.3875], ["Al", 0.8337, 0.6764, 0.6052], ["Al", 0.2263, 0.3415, 0.0145], ["Al", 0.6707, 0.1018, 0.1117], ["O", 0.3146, 0.7979, 0.1973], ["O", 0.527, 0.159, 0.7494], ["O", 0.0884, 0.9457, 0.6652], ["Nd", 0.4277, 0.8912, 0.3315], ["Al", 0.6012, 0.7065, 0.4528], ["O", 0.7355, 0.7816, 0.8854], ["O", 0.9239, 0.7372, 0.0654], ["Nd", 0.7233, 0.9614, 0.7946], ["O", 0.3573, 0.3393, 0.0909], ["O", 0.5811, 0.9284, 0.6478], ["O", 0.2782, 0.039, 0.2675], ["O", 0.1447, 0.2247, 0.0693], ["Al", 0.2973, 0.7072, 0.8437], ["O", 0.8406, 0.6112, 0.743], ["O", 0.0208, 0.5449, 0.2654], ["O", 0.9338, 0.9627, 0.8507], ["O", 0.0132, 0.9829, 0.107], ["Nd", 0.3445, 0.1169, 0.8388], ["O", 0.2941, 0.7371, 0.9911], ["O", 0.5482, 0.3222, 0.5238], ["Nd", 0.7014, 0.7399, 0.0774], ["Nd", 0.7487, 0.3459, 0.2005], ["O", 0.4276, 0.0745, 0.4338], ["O", 0.472, 0.5385, 0.6342], ["O", 0.9559, 0.2824, 0.2289], ["O", 0.1823, 0.0085, 0.8933], ["O", 0.3999, 0.0667, 0.0383]]}, "structure_after_r2scan": {"lattice_angstrom": [[11.314, 0.236, 0.078], [0.236, 11.448, 0.295], [0.078, 0.295, 11.416]], "sites_fractional": [["O", 0.6241, 0.8089, 0.3439], ["Al", 0.4596, 0.8887, 0.7173], ["Al", 0.5103, 0.9702, 0.0019], ["Nd", 0.2109, 0.9947, 0.0951], ["Al", 0.0728, 0.0111, 0.7996], ["O", 0.7665, 0.272, 0.3991], ["O", 0.5232, 0.6538, 0.986], ["Al", 0.4299, 0.3986, 0.5586], ["O", 0.5176, 0.8469, 0.1005], ["O", 0.0798, 0.4187, 0.4449], ["Al", 0.0192, 0.5613, 0.4196], ["O", 0.282, 0.3103, 0.8749], ["O", 0.6531, 0.0319, 0.9842], ["Al", 0.6986, 0.9324, 0.2971], ["O", 0.4123, 0.7414, 0.7399], ["O", 0.4096, 0.6005, 0.1984], ["O", 0.4792, 0.9363, 0.8597], ["O", 0.4436, 0.736, 0.465], ["O", 0.8843, 0.5858, 0.497], ["Al", 0.4167, 0.7324, 0.0849], ["O", 0.1644, 0.7068, 0.7629], ["O", 0.1145, 0.6774, 0.4472], ["Al", 0.9064, 0.175, 0.699], ["O", 0.5899, 0.0323, 0.2213], ["O", 0.8748, 0.8123, 0.6368], ["O", 0.5015, 0.4213, 0.8683], ["O", 0.1016, 0.4645, 0.7023], ["Nd", 0.1366, 0.3026, 0.5982], ["O", 0.3372, 0.3183, 0.6593], ["O", 0.8592, 0.3674, 0.9776], ["O", 0.1467, 0.4614, 0.0741], ["Nd", 0.9008, 0.4303, 0.7843], ["Nd", 0.4361, 0.2029, 0.2114], ["Nd", 0.5954, 0.5988, 0.7727], ["O", 0.6672, 0.6657, 0.5796], ["O", 0.369, 0.4919, 0.4418], ["O", 0.7294, 0.5357, 0.1185], ["O", 0.1842, 0.11, 0.5127], ["Nd", 0.1359, 0.3586, 0.26], ["O", 0.2885, 0.5405, 0.849], ["Al", 0.4732, 0.5094, 0.3251], ["Nd", 0.9531, 0.1835, 0.0267], ["O", 0.8055, 0.1409, 0.1695], ["O", 0.8028, 0.8781, 0.1963], ["O", 0.8252, 0.1808, 0.8293], ["O", 0.9923, 0.9347, 0.4408], ["Nd", 0.503, 0.4666, 0.0628], ["Al", 0.0987, 0.8282, 0.3975], ["O", 0.0714, 0.8191, 0.2463], ["Nd", 0.2963, 0.6563, 0.5599], ["Nd", 0.6003, 0.1119, 0.5362], ["Al", 0.1382, 0.5579, 0.8064], ["O", 0.605, 0.5565, 0.3862], ["O", 0.0555, 0.1605, 0.7467], ["Nd", 0.9365, 0.7545, 0.8438], ["Nd", 0.7312, 0.4203, 0.5233], ["O", 0.7019, 0.4213, 0.7281], ["Al", 0.951, 0.8612, 0.1502], ["O", 0.91, 0.3091, 0.6191], ["O", 0.0129, 0.5627, 0.8955], ["Nd", 0.6445, 0.2694, 0.8602], ["Nd", 0.9402, 0.5167, 0.0803], ["O", 0.5312, 0.3835, 0.2563], ["O", 0.2331, 0.8686, 0.4661], ["O", 0.8566, 0.0636, 0.6138], ["Nd", 0.1798, 0.663, 0.164], ["Al", 0.2132, 0.9691, 0.5787], ["O", 0.74, 0.019, 0.4068], ["O", 0.294, 0.2703, 0.3578], ["Al", 0.2922, 0.1258, 0.4044], ["O", 0.6114, 0.2507, 0.0776], ["O", 0.3361, 0.9772, 0.6683], ["Al", 0.9455, 0.936, 0.5871], ["Al", 0.3664, 0.4165, 0.7863], ["Nd", 0.895, 0.1248, 0.3596], ["Al", 0.82, 0.6779, 0.6025], ["Al", 0.2275, 0.3364, 0.0151], ["Al", 0.6731, 0.1055, 0.1108], ["O", 0.309, 0.8141, 0.1868], ["O", 0.564, 0.1441, 0.7471], ["O", 0.0849, 0.9398, 0.6624], ["Nd", 0.4216, 0.8917, 0.3273], ["Al", 0.5931, 0.6944, 0.4467], ["O", 0.7374, 0.7894, 0.8917], ["O", 0.9467, 0.7357, 0.0614], ["Nd", 0.7194, 0.9737, 0.7961], ["O", 0.3471, 0.3489, 0.1063], ["O", 0.5912, 0.9248, 0.6454], ["O", 0.2821, 0.0562, 0.2698], ["O", 0.148, 0.2143, 0.07], ["Al", 0.301, 0.699, 0.8428], ["O", 0.824, 0.6145, 0.7465], ["O", 0.0314, 0.5559, 0.2629], ["O", 0.9373, 0.9559, 0.8445], ["O", 0.0069, 0.9951, 0.0993], ["Nd", 0.3527, 0.1205, 0.8194], ["O", 0.2892, 0.731, 0.9896], ["O", 0.5585, 0.3187, 0.5311], ["Nd", 0.6995, 0.7362, 0.0792], ["Nd", 0.7385, 0.3452, 0.209], ["O", 0.4388, 0.0732, 0.4311], ["O", 0.4348, 0.5121, 0.6626], ["O", 0.9517, 0.3033, 0.214], ["O", 0.1945, 0.009, 0.8894], ["O", 0.4014, 0.0802, 0.0295]]}, "run_times": ["r²SCAN and HSE06 on the channel's crystal in our DFT code (8 atoms): 8 s on 16 vCPUs (Intel Xeon).", "melt, quench and vibrations of the glass with PET-MAD, 6 runs (105 atoms): 1,451 to 5,442 s each on 4 vCPUs (AMD EPYC, Intel Xeon).", "r²SCAN relaxation of the glass in our DFT code, 6 runs (105 atoms): 212 to 627 s each on 16 vCPUs (AMD EPYC, Intel Xeon).", "levels of the glass in our DFT code, once with HSE06 and twice with dielectric-dependent PBE0, 6 runs (105 atoms): 181 to 451 s each on 16 vCPUs (AMD EPYC).", "melt and quench of the insulator on the channel with PET-MAD, 10 runs (280 atoms): 834 to 1,718 s each on 16 vCPUs (AMD EPYC).", "r²SCAN relaxation of the stack in our DFT code, 10 runs (376 atoms): 220 to 692 s each on 16 vCPUs (AMD EPYC, Intel Xeon)."]}